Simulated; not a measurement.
{"formula": "CrV4Se8", "space_group": "F-43m", "property": "magnetic moments under pressure", "method": {"name": "r²SCAN, from cells of slightly less and more volume with the shape and atoms relaxed, at 0 K", "program": "dft", "known_error": "In our tests of r²SCAN on three strongly magnetic metals, the net moment's fall with pressure was within 12% of the measured one in two of them, but three times too small in YFe₂, and in 29 crystals whose d ln m/d ln V was 1 or more, another meta-GGA found no magnetic order in half, and typically differed by a factor of two in the rest."}, "notes": ["r²SCAN can give V, Cr or Mn moments that are too large, or that the real metal lacks, and may then make it far too soft. In one test, on ten metals in which a third or more of the atoms were of those elements and had at least 1 μB, three bulk moduli were 24 to 43% below the measured ones, and the rest within 18%.", "The remaining notes are on the crystal's structure and ground state.", "Without a U, r²SCAN can turn an insulating sulfide or selenide with moments into a metal, as r²SCAN did GaV₄S₈ in our tests, though most such metals had no gap in HSE06 either.", "r²SCAN can give a metal moments that are too large, or that the real one lacks, and can choose the wrong order."], "caution": "Some of these results are doubtful; see the notes after them.", "values": {"log_moment_slope_with_log_volume": 0.4, "hydrostatic_bulk_modulus_GPa": 61.0}, "structure": {"cell": {"a": 10.324}, "sites": [["Cr", "4a", 0, 0, 0], ["V", "16e", 0.3898, 0.3898, 0.3898], ["Se", "16e", 0.1361, 0.1361, 0.1361], ["Se", "16e", 0.627, 0.627, 0.627]], "relaxed_in": "r²SCAN", "starting_structure": "a calculated one from the Alexandria database"}, "ground_state": {"method": "r²SCAN", "program": "dft", "energy_above_hull_meV_per_atom": 74, "magnetic_order": "ferromagnetic"}, "notes_on_the_results": {"notes": ["With 2% less and more volume (steps of 0.02 in ln V), and the shape and atoms relaxed, in the same magnetic order, the pressure changes by +1.28 and −1.16 GPa, which is a bulk modulus of 61.0 GPa.", "The integral of the spin density's size, which is 1.03 μB per atom, changes by −0.80% when squeezed and by +0.80% when stretched, so d ln m/d ln V is 0.40. The net moment doesn't change.", "In this method a strain lowers the structure's energy, so it is mechanically unstable, and these results are for it with its symmetry kept.", "The remaining notes are on the crystal's structure and ground state.", "Another structure of this formula, one from our own calculations in space group C2/m, lies 61 meV per atom below the crystal.", "The Cr and V ions lie on a symmetry axis and, by a rough count from the net moment, may have their d level partly filled, and no run started from a Jahn–Teller distortion that alternates from ion to ion. So r²SCAN could have missed a gap that needs such a distortion, or an order of the orbitals or charges."]}, "run_times": {"this_property": ["r²SCAN relaxation in a fixed cell, 3 runs (13 atoms, 7×7×7 k-mesh, spin-polarised): from 16 s (3 steps) to 48 s (4 steps) on 16 vCPUs, summing to 88 s."]}}